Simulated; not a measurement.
{"formula": "NaAsS2", "space_group": "P2_1/c", "property": "electric field gradients and quadrupole couplings", "method": {"name": "r²SCAN", "program": "dft", "known_error": "In our tests on 74 crystals, 83 quadrupole couplings of various elements lay typically 10% from the measured ones, and within 25% four times in five, though small ones can be far off."}, "notes": ["The gradients are for atoms at rest. Vzz is the tensor's principal value of largest size. A coupling is the size of eQVzz/h, for the isotope's tabulated quadrupole moment Q (Stone, IAEA, INDC(NDS)-0833, 2021). A site's number counts its element's sites in the structure's order.", "The remaining notes are on the crystal's structure and ground state.", "The gap in r²SCAN is typically 20 to 30% too narrow, by our tests."], "structure": {"cell": {"a": 5.855, "b": 11.526, "c": 5.608, "beta": 90.65}, "sites": [["Na", "4e", -0.0013, 0.1248, 0.2631], ["As", "4e", 0.4423, 0.1444, 0.7499], ["S", "4e", 0.0725, 0.1258, 0.7644], ["S", "4e", 0.4942, 0.6606, 0.1605]], "relaxed_in": "r²SCAN", "starting_structure": "a measured one from the Crystallography Open Database"}, "values": {"sites": {"Na": {"Vzz_1e21_V_per_m2": 0.65, "asymmetry": 0.61, "isotope": "23Na", "quadrupole_coupling_size_MHz": 1.64, "highest_NQR_line_MHz": 0.869}, "As": {"Vzz_1e21_V_per_m2": -22.0, "asymmetry": 0.4, "Vzz_axis": "at 38° to its shortest bond (to S)", "isotope": "75As", "quadrupole_coupling_size_MHz": 165, "highest_NQR_line_MHz": 84.8}, "S1": {"Vzz_1e21_V_per_m2": 17.3, "asymmetry": 0.11, "isotope": "33S", "quadrupole_coupling_size_MHz": 29.0, "highest_NQR_line_MHz": 14.5}, "S2": {"Vzz_1e21_V_per_m2": -17.7, "asymmetry": 0.51, "isotope": "33S", "quadrupole_coupling_size_MHz": 29.7, "highest_NQR_line_MHz": 15.5}}}, "ground_state": {"method": "r²SCAN", "program": "dft", "energy_above_hull_meV_per_atom": 0, "magnetic_order": "none"}, "notes_on_the_results": {"notes": ["By Löwdin's projections, As's p orbital along the axis of Vzz holds 1.12 electrons, and the two across it 0.82 each on average. These counts move charge from anions to cations, so they compare only between sites with like neighbours, and to about 0.03 electron. In our tests such counts followed large changes of a gradient, but not always those of about 10%."]}, "run_times": {"this_property": ["r²SCAN single point with electric field gradients (16 atoms, 100 k-points): 9 s on 16 vCPUs (AMD EPYC).", "r²SCAN single point (16 atoms, 100 k-points): 10 s on 16 vCPUs (AMD EPYC).", "Together these used 5.1 vCPU-minutes."]}}